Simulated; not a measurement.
{"formula": "Dy2S3", "space_group": "Pnma", "property": "elastic stiffness", "method": {"name": "r²SCAN, from the stresses under strains of about 1% with the atoms relaxed, at 0 K", "program": "our DFT code", "known_error": "In our tests of r²SCAN on semiconductors and insulators without moments, the bulk modulus was typically 6% from the measured one (167 crystals), and the shear modulus 4%, mostly too high (57)."}, "notes": ["The constants are the independent ones, in Voigt's notation, with x along a and y in the plane of a and b.", "The first three moduli are a polycrystal's, as Hill's means of Reuss's and Voigt's bounds, and they give the sound speeds and the Debye temperature. The hydrostatic bulk modulus is a single crystal's, in the limit of zero pressure. The minimum conductivity is Cahill's estimate of what vibrations alone would carry in the same solid fully disordered, at high temperature, and isn't the crystal's.", "An elastically stable crystal can still have unstable vibrations.", "With 4f held in the core, any softening from those electrons' order or their response to a strain is left out. In our tests on 19 such crystals of trivalent lanthanides, eight of them elements, the bulk modulus was typically 4% from the measured one.", "The remaining notes are on the crystal's structure and ground state.", "A real form can lie above another if it is made at high pressure or temperature. DFT can also misrank two forms, as r²SCAN puts rutile above anatase, and hcp Co above bcc.", "Dy is calculated as trivalent, with its 4f electrons held in the core, so their moment and levels are left out. Its PAW file is pslibrary's, regenerated with an added f projector that was set by agreement with VASP."], "caution": "The crystal's structure or ground state is in some doubt; see the notes after the results.", "structure": {"cell": {"a": 7.303, "b": 3.876, "c": 15.158}, "sites": [["Dy", "4c", 0.1392, 0.25, 0.2049], ["Dy", "4c", 0.2661, 0.25, 0.9575], ["S", "4c", 0.0105, 0.25, 0.3927], ["S", "4c", 0.1521, 0.25, 0.7816], ["S", "4c", 0.377, 0.25, 0.5679]], "relaxed_in": "r²SCAN", "starting_structure": "a measured one from the Crystallography Open Database"}, "values": {"bulk_modulus_GPa": 87.3, "shear_modulus_GPa": 41.6, "young_modulus_GPa": 108, "poisson_ratio": 0.29, "elastically_stable": true, "elastic_constants_GPa": {"C11": 114, "C12": 59.5, "C13": 70.6, "C22": 171, "C23": 56.3, "C33": 133, "C44": 43.0, "C55": 45.6, "C66": 48.9}, "density_g_per_cm3": 6.52, "hydrostatic_bulk_modulus_GPa": 86.6, "bulk_modulus_bounds_GPa": [86.6, 87.9], "shear_modulus_bounds_GPa": [40.3, 43.0], "universal_anisotropy_index": 0.34, "bulk_over_shear_modulus": 2.1, "young_moduli_along_x_y_z_GPa": [70.8, 136, 86.6], "linear_compressibilities_along_x_y_z_per_TPa": [4.99, 2.91, 3.64], "longitudinal_sound_speed_km_per_s": 4.68, "transverse_sound_speed_km_per_s": 2.53, "mean_sound_speed_km_per_s": 2.82, "debye_temperature_K": 302, "minimum_lattice_thermal_conductivity_W_per_m_K": 0.7}, "measured": ["Measured: Debye temperature 370 K (α).", "Measured: density 6.5 g/cm³ (type A).", "Measured: density 6.55 g/cm³ (orthorhombic)."], "ground_state": {"method": "r²SCAN", "program": "our DFT code", "energy_above_hull_meV_per_atom": 13, "magnetic_order_without_4f_moments": "none"}, "notes_on_the_results": {"notes": ["The remaining notes are on the crystal's structure and ground state.", "The crystal lies 13 meV per atom above another structure of this formula, one built by analogy with a form of Tm₂S₃, in space group Ia-3.", "At its size, the gap in r²SCAN is typically 20 to 40% too narrow, by our tests, and can be under half the real one."]}, "run_times": {"this_property": ["Our DFT code, r²SCAN relaxation in a fixed cell for the elastic constants, 6 runs (20 atoms, 40 k-points): from 65 s (5 steps) to 2.4 min (4 steps) on 4 vCPUs, summing to 8.7 min.", "Our DFT code, r²SCAN relaxation in a fixed cell for the elastic constants (20 atoms, 40 k-points, 4 steps): 15 s on 16 vCPUs (AMD EPYC 9R45).", "Together these used 39 vCPU-minutes."]}}